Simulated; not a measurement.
{"formula": "ScZrFeRh", "space_group": "P4mm", "property": "plasma frequency and Fermi velocity", "method": {"name": "r²SCAN", "program": "The DFT code and BoltzTraP2 26.3.1", "known_error": "In our tests on 28 metals, its plasma frequencies missed the measured ones by 13% in the median and were mostly too high, most of all in the magnets Fe and FeSn, at 1.7 and 2.6 times the measured."}, "notes": ["BoltzTraP2 interpolated the bands from 646 irreducible k-points. The sums over the Fermi surface are at 300 K, without spin–orbit coupling. The plasma frequency is Drude's, unscreened. All electrons are taken to have one mean free path λ, which isn't calculated. Correlations that make electrons heavier are left out.", "These are the figures of the magnetic order that is given, and can change much with that order.", "The remaining notes are on the crystal's structure and ground state.", "r²SCAN puts the magnetic metals Cr, Fe and Co too low in energy beside many of their compounds, so one that has been made can seem unstable, most of all where that element is among its competing phases.", "r²SCAN can give a metal moments that are too large, or that the real one lacks, and can choose the wrong order."], "caution": "The crystal's structure or ground state is in some doubt; see the notes after the results.", "values": {"plasma_frequency_eV": 3.42, "rms_fermi_velocity_1e5_m_per_s": 5.03, "resistivity_times_mean_free_path_1e-16_ohm_m2": 22.4, "lowest_plasma_frequency_eV": 3.33, "highest_plasma_frequency_eV": 3.6, "resistivity_times_mean_free_path_along_best_axis_1e-16_ohm_m2": 22.0, "resistivity_times_mean_free_path_along_worst_axis_1e-16_ohm_m2": 22.5}, "structure": {"cell": {"a": 3.188, "c": 6.469}, "sites": [["Sc", "1a", 0, 0, 0], ["Zr", "1a", 0, 0, 0.4803], ["Fe", "1b", 0.5, 0.5, 0.2518], ["Rh", "1b", 0.5, 0.5, 0.743]], "relaxed_in": "r²SCAN", "starting_structure": "a calculated one from the Alexandria database"}, "ground_state": {"method": "r²SCAN", "program": "dft", "energy_above_hull_meV_per_atom": 120, "magnetic_order": "antiferromagnetic", "kind_of_order_is_decided_in_this_method": false}, "notes_on_the_results": {"notes": ["The plasma frequency is 3.33 eV in the ab plane and 3.60 along c, with a root mean square of 3.42. On their own k-mesh, these sums have 0.29 states per eV and atom at the Fermi level.", "The resistivity times λ is 22.5 × 10⁻¹⁶ Ω m² in the ab plane and 22.0 along c, with a harmonic mean of 22.4.", "The remaining notes are on the crystal's structure and ground state.", "The magnetic order is undecided, since the lowest states are too close to rank with confidence.", "In its magnetic order, a distortion strains the crystal by up to 0.3%, which is averaged out in the structure that is given."]}, "run_times": {"this_property": ["r²SCAN single point with band energies, 5 runs (8 atoms, 1,728 k-points, spin-polarised): from 59 s (bands at 99 k-points) to 1.8 min (bands at 320 k-points) on 16 vCPUs (AMD EPYC), summing to 6.5 min.", "BoltzTraP2, band interpolation and Boltzmann transport, 3 runs (8 atoms, 16 bands): from 6 s (99 irreducible k-points) to 10 s (646 irreducible k-points) on 4 vCPUs (AMD EPYC), summing to 23 s.", "Together these used 1.8 vCPU-hours."]}}